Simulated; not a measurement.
{"formula": "AgC2N3", "space_group": "Pnma", "property": "spin–orbit splittings at the band edges", "method": {"name": "r²SCAN with spin–orbit coupling", "program": "dft", "known_error": "In our tests on 11 semiconductors with no atom heavier than tellurium, r²SCAN's split-off energies were typically 5% under the measured ones (in Carrier and Wei, arXiv:cond-mat/0403409), while its gaps are usually too narrow, and its spin splittings have had only one test against measurement (Sakano et al., arXiv:1205.3005)."}, "notes": ["The bands, and so the gap, were made self-consistent with spin–orbit coupling, with no atom moved.", "The crystal has an inversion, which with time reversal keeps every level twofold, so no band's spins are split.", "Coordinates of k are in the reciprocal axes of the conventional cell.", "The remaining notes are on the crystal's structure and ground state.", "The gap in r²SCAN+rVV10 is typically 20 to 30% too narrow, by our tests."], "caution": "The crystal's structure or ground state is in some doubt; see the notes after the results.", "structure": {"cell": {"a": 16.015, "b": 3.4, "c": 6.05}, "sites": [["Ag", "4c", 0.0815, 0.25, 0.1029], ["C", "4c", 0.2754, 0.25, 0.9806], ["C", "4c", 0.4109, 0.25, 0.1092], ["N", "4c", 0.2025, 0.25, 0.9719], ["N", "4c", 0.3553, 0.25, 0.9563], ["N", "4c", 0.4675, 0.25, 0.2307]], "relaxed_in": "r²SCAN+rVV10", "starting_structure": "a calculated one from the Materials Project"}, "values": {"r²SCAN_gap_without_the_coupling_eV": 3.8, "r²SCAN_gap_with_the_coupling_eV": 3.78, "valence_top_at": "Γ", "conduction_bottom_at": "near k = (0, 0.48, 0)", "valence_spin_splitting_meV": 0, "valence_spin_splitting_coefficient_α_eV_Å": 0, "conduction_spin_splitting_meV": 0, "conduction_spin_splitting_coefficient_α_eV_Å": 0}, "ground_state": {"method": "r²SCAN+rVV10", "program": "dft", "energy_above_hull_meV_per_atom": 423, "magnetic_order": "none"}, "notes_on_the_results": {"notes": ["Without the coupling, neither edge is a threefold level that lies clear of the other bands, so no split-off energy is given.", "The remaining notes are on the crystal's structure and ground state.", "Another structure of this formula, one from the Materials Project in space group P3_121, lies 11 meV per atom below the crystal."]}, "run_times": {"this_property": ["r²SCAN single point, 2 runs (24 atoms): 6 s (30 k-points) and 12 s (120 k-points) on 4 vCPUs (AMD EPYC).", "r²SCAN single point with band energies, 3 runs (24 atoms, 30 k-points): from 5 s (bands at 26 k-points) to 10 s (bands at 24 k-points) on 16 vCPUs, summing to 23 s.", "r²SCAN single point with band energies, 2 runs (24 atoms, 30 k-points): 13 s (bands at 7 k-points) and 15 s (bands at 15 k-points) on 4 vCPUs (AMD EPYC).", "r²SCAN+SOC single point with band energies (24 atoms, 30 k-points, with a search for the band edges): 7.7 min on 16 vCPUs (Intel Xeon).", "Together these used 2.2 vCPU-hours."]}}